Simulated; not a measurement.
{"formula": "WS2", "space_group": "P6_3/mmc", "property": "point defect", "of": {"defect": "Nb on W's site"}, "method": {"name": "r²SCAN+rVV10 supercell at one k-point, searched from several starting structures in PBEsol, corrected for its size, and set against HSE06's band edges", "program": "VASP 6.6.1, with our DFT code for the band edges and the permittivity, and pydefect 0.10.1 for the correction", "known_error": "Twenty-four acceptors' levels were 0.26 eV from measured ones on average, and mostly too deep; formation energies were 0.5 eV off for Schottky and Frenkel pairs, nearly all in halides, and a like calculation of neutral oxygen vacancies was 0.8 eV off."}, "notes": ["Charges from +1 to −1 were calculated, in a supercell of 54 atoms whose images lie 9.5 Å apart. There, at one mean-value k-point, away from Γ, VASP relaxed eight defect structures with PBEsol, and then, with r²SCAN+rVV10, the best at each charge that the defect held. A relaxation stops, often at its first step in the second functional, once it is predicted to gain under 4 meV more in the first or 8 meV in the second, and that gain is counted. One that runs out of steps may have up to 50 meV left. The size correction (after Kumagai and Oba) uses a static permittivity of 5.2 to 13.2 by axis.", "Where Nb has a partly filled d or f shell, its levels are less sure, since r²SCAN misplaces such a shell.", "Only the nearest neighbours are listed, so longer bonds may be left out.", "The remaining notes are on the crystal's structure and ground state.", "A crystal with this formula and space group has been made, but this one began from another, predicted structure, and needn't have the same arrangement of atoms.", "The gap in r²SCAN+rVV10 is typically 20 to 30% too narrow, by our tests."], "caution": "Some of these results are doubtful; see the notes after them.", "structure": {"cell": {"a": 3.173, "c": 12.623}, "sites": [["W", "2b", 0, 0, 0.25], ["S", "4f", "1/3", "2/3", 0.1263]], "relaxed_in": "r²SCAN+rVV10", "starting_structure": "a calculated one from the Open Quantum Materials Database"}, "values": {"host_band_gap_eV": 1.66, "stable_charges": [0, -1], "transition_levels": [{"charges": "0/-1", "above_valence_band_eV": 0.1, "below_conduction_band_eV": 1.56, "kind": "shallow acceptor"}], "formation_energy_with_fermi_level_at_valence_band_top_eV": {"0": 0.3, "-1": 0.4}, "formation_energy_with_fermi_level_in_mid_gap_eV": -0.43, "growth_for_these_energies": {"favours_the_defect": "most", "chemical_potentials_from_elements_at_0_K_eV": {"Nb": -2.98, "W": -2.03}, "in_equilibrium_with": ["solid NbS₂ from the Materials Project"]}}, "ground_state": {"method": "r²SCAN+rVV10", "program": "our DFT code", "energy_above_hull_meV_per_atom": 6, "magnetic_order": "none"}, "notes_on_the_results": {"notes": ["Aligned by the mean electrostatic potential, HSE06's valence-band top lies 0.23 eV below r²SCAN+rVV10's, and its conduction-band bottom 0.19 eV above r²SCAN+rVV10's, whose gap is 1.23 eV with the supercell's settings. These values leave out spin–orbit coupling, which narrows the ground state's gap by 0.06 eV. Unless it is said below, a deep level stays put while those edges move, so its depth changes by that edge's shift.", "The level (0/−1) is shallow: no deeper state of its hole was found by a search that began in PBEsol, and a hydrogen-like model with a calculated band mass of 0.7 free-electron masses binds it by roughly 0.1 eV.", "At a charge of −1, it has 6 S at 2.45 Å, where W had 6 S at 2.41 Å.", "With the Fermi level at the valence-band top, the formation energy is 0.61 eV at a charge of +1. By these runs that charge is never stable, and in a larger cell the defect may not keep it.", "With the Fermi level less than 1.26 eV below the conduction-band bottom its energy is below zero, so it would form until it had pushed the Fermi level back.", "The remaining notes are on the crystal's structure and ground state.", "The crystal lies 6 meV per atom above another structure of this formula, a measured one (COD 9012191) in space group P6_3/mmc too but with its atoms arranged differently."]}, "run_times": {"this_property": ["Our DFT code, r²SCAN single point, 2 runs (6 atoms): 3 s (98 k-points) and 4 s (432 k-points) on 4 vCPUs (AMD EPYC).", "Our DFT code, r²SCAN single point with band energies, 4 runs (6 atoms): from 3 s (98 k-points, bands at 14 k-points) to 6 s (243 k-points, bands at 4 k-points) on 4 vCPUs (AMD EPYC), summing to 19 s.", "Our DFT code, HSE06 single point with band energies (6 atoms, 243 k-points, bands at 4 k-points): 52 s on 16 vCPUs (AMD EPYC).", "Our DFT code, r²SCAN DFPT Γ-point phonons, permittivity and Born charges with their ground state (6 atoms, 243 k-points, further k-points of its own for the field's response): 17 s on 16 vCPUs (AMD EPYC).", "pydefect, finite-size charge corrections, 8 runs: 2 to 3 s each on 4 vCPUs, summing to 22 s.", "Its runs, timed or not, include those on the perfect crystal, and any on an element, but not those behind its hull of competing phases."]}}